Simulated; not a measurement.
{"formula": "K4PbF6", "space_group": "R-3c", "property": "phonon spectrum", "method": {"name": "harmonic phonons by finite displacements in r²SCAN", "program": "Our DFT code for the forces and phonopy 4.13 for the interpolation, with our own scripts for the force constants and sums", "known_error": "In our tests of r²SCAN, 11 of 136 crystals with a measured structure had an imaginary mode, and in 7 crystals whose lowest mode was at 20i to 73i cm⁻¹, VASP's lay within 9 cm⁻¹ of it."}, "notes": ["The LO–TO splitting is from Born charges and ε∞ found by perturbation theory in our DFT code with r²SCAN.", "The zone's boundary is listed only where a wave doubles the cell.", "A negative frequency is an imaginary one.", "Wavevectors q are in the reciprocal axes of the conventional cell.", "The vibrations are calculated without spin–orbit coupling, which can shift them with such heavy atoms.", "The remaining notes are on the crystal's structure and ground state.", "Without spin–orbit coupling, the gap in r²SCAN of a halide of Tl or Pb is typically about 10% too narrow.", "With spin–orbit coupling a gap in r²SCAN is usually too narrow, so it needn't be nearer the real one than the gap without."], "caution": "Some of these results are doubtful; see the notes after them.", "values": {"has_imaginary_modes": null, "highest_frequency_cm-1": 372, "optical_frequencies_at_gamma_cm-1": [-7, 8, 8, 24, 24, 42, 42, 45, 75, 76, 76, 80, 84, 88, 88, 93, 93, 97, 100, 101, 107, 107, 110, 110, 116, 117, 126, 126, 127, 127, 130, 130, 130, 131, 131, 136, 138, 143, 143, 148, 148, 165, 165, 170, 170, 179, 179, 189, 198, 204, 210, 210, 217, 231, 235, 261, 261, 293, 293, 312, 312, 363, 366], "frequencies_at_zone_boundary_cm-1": {"q = (0, 1/2, 1)": [7, 27, 37, 40, 43, 45, 50, 52, 54, 64, 67, 70, 75, 75, 82, 82, 85, 89, 90, 94, 95, 98, 106, 109, 110, 110, 114, 115, 115, 119, 121, 122, 124, 126, 126, 128, 133, 134, 136, 136, 146, 150, 152, 154, 155, 160, 164, 164, 167, 175, 190, 191, 213, 222, 223, 227, 245, 252, 280, 289, 307, 311, 314, 321, 367, 372], "q = (1/2, 0, 1/2)": [18, 18, 27, 27, 29, 29, 56, 56, 57, 57, 62, 62, 73, 73, 78, 78, 88, 88, 94, 94, 96, 96, 106, 106, 110, 110, 112, 112, 114, 114, 121, 121, 125, 125, 130, 130, 135, 135, 143, 143, 146, 146, 157, 157, 159, 159, 167, 167, 170, 170, 193, 193, 210, 210, 234, 234, 242, 242, 275, 275, 302, 302, 328, 328, 367, 367], "q = (0, 0, 3/2)": [25, 25, 50, 50, 50, 50, 56, 56, 70, 70, 70, 70, 83, 83, 83, 83, 88, 88, 88, 88, 89, 89, 109, 109, 111, 111, 111, 111, 119, 119, 119, 119, 119, 119, 128, 128, 135, 135, 135, 135, 153, 153, 153, 153, 158, 158, 161, 161, 161, 161, 182, 182, 209, 209, 258, 258, 258, 258, 283, 283, 307, 307, 307, 307, 371, 371]}, "dispersion_cm-1": {"(ζ, 0, 0)": {"ζ = 0": [-7, 0, 0, 0, 8, 8, 24, 30, 42, 42, 45, 75, 76, 78, 80, 84, 88, 88, 93, 97, 97, 100, 101, 107, 110, 110, 115, 116, 117, 126, 126, 127, 127, 130, 130, 131, 131, 136, 138, 142, 143, 143, 148, 154, 165, 167, 170, 170, 179, 179, 189, 198, 204, 210, 217, 231, 235, 245, 261, 293, 293, 312, 312, 343, 363, 366], "ζ = 3/4*": [20, 33, 35, 39, 42, 45, 52, 53, 58, 63, 68, 70, 74, 76, 78, 82, 83, 88, 88, 95, 95, 96, 105, 109, 110, 112, 115, 115, 116, 117, 119, 123, 126, 127, 127, 130, 131, 138, 139, 141, 145, 150, 153, 155, 157, 160, 163, 163, 171, 171, 175, 192, 209, 221, 225, 232, 250, 263, 282, 284, 297, 302, 318, 327, 367, 371], "ζ = 3/2": [7, 27, 37, 40, 43, 45, 50, 52, 54, 64, 67, 70, 75, 75, 82, 82, 85, 89, 90, 94, 95, 98, 106, 109, 110, 110, 114, 115, 115, 119, 121, 122, 124, 126, 126, 128, 133, 134, 136, 136, 146, 150, 152, 154, 155, 160, 164, 164, 167, 175, 190, 191, 213, 222, 223, 227, 245, 252, 280, 289, 307, 311, 314, 321, 367, 372]}, "(ζ, ζ, 0)": {"ζ = 0": [-7, 0, 0, 0, 8, 8, 24, 30, 42, 42, 45, 75, 76, 78, 80, 84, 88, 88, 93, 97, 97, 100, 101, 107, 110, 110, 115, 116, 117, 126, 126, 127, 127, 130, 130, 131, 131, 136, 138, 142, 143, 143, 148, 154, 165, 167, 170, 170, 179, 179, 189, 198, 204, 210, 217, 231, 235, 245, 261, 293, 293, 312, 312, 343, 363, 366], "ζ = 1/3*": [7, 29, 30, 37, 40, 44, 45, 54, 56, 58, 66, 68, 71, 75, 77, 84, 87, 87, 89, 94, 97, 97, 105, 109, 110, 111, 112, 113, 118, 118, 121, 121, 124, 127, 128, 129, 132, 133, 135, 142, 145, 145, 157, 157, 159, 159, 165, 166, 170, 177, 190, 192, 210, 217, 229, 229, 244, 246, 276, 284, 298, 312, 314, 331, 365, 371], "ζ = 1/2": [7, 27, 37, 40, 43, 45, 50, 52, 54, 64, 67, 70, 75, 75, 82, 82, 85, 89, 90, 94, 95, 98, 106, 109, 110, 110, 114, 115, 115, 119, 121, 122, 124, 126, 126, 128, 133, 134, 136, 136, 146, 150, 152, 154, 155, 160, 164, 164, 167, 175, 190, 191, 213, 222, 223, 227, 245, 252, 280, 289, 307, 311, 314, 321, 367, 372]}, "(0, 0, ζ)": {"ζ = 0": [0, 0, 0, 4, 8, 8, 24, 24, 42, 42, 45, 76, 76, 76, 80, 84, 88, 88, 93, 93, 97, 100, 103, 107, 107, 110, 110, 117, 118, 126, 126, 127, 127, 130, 130, 130, 131, 131, 136, 138, 143, 143, 148, 148, 165, 165, 170, 170, 179, 179, 198, 204, 210, 210, 217, 227, 235, 261, 261, 293, 293, 312, 312, 348, 363, 366], "ζ = 5/8*": [-14, 28, 28, 33, 33, 43, 43, 49, 54, 54, 58, 61, 74, 74, 80, 82, 82, 84, 94, 95, 95, 102, 102, 103, 110, 110, 114, 118, 123, 123, 123, 127, 127, 128, 128, 131, 132, 132, 138, 141, 141, 150, 150, 156, 158, 158, 165, 165, 177, 177, 180, 199, 210, 218, 218, 226, 242, 265, 265, 294, 294, 317, 317, 330, 368, 369], "ζ = 3/4": [-9, 35, 35, 37, 37, 45, 49, 49, 55, 58, 58, 64, 73, 73, 81, 82, 84, 84, 93, 93, 95, 102, 102, 104, 110, 110, 115, 121, 121, 122, 124, 124, 126, 128, 128, 133, 133, 135, 136, 138, 138, 148, 148, 156, 156, 160, 165, 165, 174, 176, 176, 193, 211, 220, 220, 224, 244, 273, 273, 290, 290, 317, 317, 327, 368, 370], "ζ = 3/2": [25, 25, 50, 50, 50, 50, 56, 56, 70, 70, 70, 70, 83, 83, 83, 83, 88, 88, 88, 88, 89, 89, 109, 109, 111, 111, 111, 111, 119, 119, 119, 119, 119, 119, 128, 128, 135, 135, 135, 135, 153, 153, 153, 153, 158, 158, 161, 161, 161, 161, 182, 182, 209, 209, 258, 258, 258, 258, 283, 283, 307, 307, 307, 307, 371, 371]}}, "density_of_states": {"bin_width_cm-1": 20, "percent_of_modes": [1, 6, 7, 8, 11, 13, 14, 9, 7, 3, 3, 3, 3, 2, 3, 3, 2, 0, 3], "percent_imaginary": "<0.1"}, "mean_frequency_cm-1": null, "zero_point_energy_meV_per_atom": null, "vibrational_entropy_J_per_K_mol_atoms": null, "isochoric_heat_capacity_J_per_K_mol_atoms": null}, "structure": {"cell": {"a": 10.589, "c": 13.118}, "sites": [["K", "6a", 0, 0, 0.25], ["K", "18e", 0.3578, 0, 0.25], ["Pb", "6b", 0, 0, 0], ["F", "36f", 0.0301, 0.1955, 0.3897]], "relaxed_in": "r²SCAN", "starting_structure": "a calculated one from the Materials Cloud three-dimensional crystals database, as copied in the data set Massive Atomic Diversity"}, "ground_state": {"method": "r²SCAN", "program": "our DFT code", "energy_above_hull_meV_per_atom": 57, "magnetic_order": "none"}, "notes_on_the_results": {"notes": ["The force constants are from frozen waves at 4 distinct wavevectors, on a superlattice that is at least 15 Å across. One more wave was calculated, where the interpolation was imaginary.", "It isn't settled whether any mode is imaginary. The lowest calculated mode is 9i cm⁻¹ at q = (0, 0, 3/4). That mode's stiffness is within the calculation's noise of zero. It has 84% of its kinetic energy on F and 14% on K, and moves the atoms mostly perpendicular to c. F moves furthest.", "The optical frequencies at Γ are without the shift of the longitudinal modes, which takes none above the highest.", "The sums over the modes don't count as values, since they need every mode to be real, which is in doubt. With every imaginary mode taken as a real one of the same size, the sums over the zone give a mean frequency of 144 cm⁻¹, a zero-point energy of 26.7 meV per atom, and at 298 K an entropy of 39.5 and a heat capacity of 23.7 J/(K·mol of atoms). The lowest gap in the spectrum runs from 348 to 363 cm⁻¹.", "The dispersion's lines are in the reciprocal axes of the conventional cell, and run from Γ up to the wave that doubles the primitive cell. A point with * is interpolated, which is least sure for the lowest branches, and can make a real mode imaginary. At ζ = 0 the longitudinal modes have their shift for that direction. A mode with * that lies below the lowest calculated one may be the interpolation's own error. Here the interpolation may well make the lowest modes too soft."]}, "run_times": {"this_property": ["Our DFT code, r²SCAN single point, 2 runs (22 atoms): 16 s (32 k-points) and 18 s (4×4×4 k-mesh) on 4 vCPUs (AMD EPYC).", "Our DFT code, r²SCAN single point, 62 runs: from 7 s (22 atoms, 32 k-points) to 62 s (88 atoms, 16 k-points) on 16 vCPUs (AMD EPYC), summing to 20 min.", "Our DFT code, r²SCAN DFPT permittivity and Born charges with their ground state (22 atoms, 3×3×3 k-mesh, further k-points of its own for the field's response): 14 s on 16 vCPUs (AMD EPYC).", "phonopy, phonon spectrum and thermal properties from given force constants (22 atoms): 6 s on 4 vCPUs (Intel Xeon).", "phonopy, phonon density of states from given force constants (22 atoms): 3 s on 4 vCPUs (Intel Xeon).", "phonopy, phonon dispersion from given force constants (22 atoms): 2 s on 4 vCPUs (Intel Xeon).", "Together these used 5.5 vCPU-hours."]}}